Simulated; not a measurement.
{"formula": "PbMoCl6", "space_group": "C2/c", "property": "magnetic ordering temperature, exchange couplings and magnons", "method": {"name": "r²SCAN+U+rVV10 (U = 2.7 eV on Mo) fit to collinear orders' energies, with a classical Monte Carlo", "program": "The DFT code and UppASD 6.0.2", "known_error": "On oxides and fluorides with a U it was mostly too low, and came within a quarter of the measured ordering temperature for 7 of 9 in our first test but only 1 of 11 in a second, where it gave 0.1 to 2 times the measured one, and it was far too high for a ferromagnetic iodide."}, "notes": ["These values belong to the calculated collinear order, which may well not be the real one, and another order would have others.", "The couplings are from the energies of collinear orders, with the relaxed crystal held. 14 runs were made, in cells of up to 32 atoms. The k-meshes have 15 to 30 points.", "The magnons are from linear spin-wave theory without anisotropy.", "The Curie–Weiss temperature is much rougher than an ordering temperature, and can have the wrong sign where couplings compete.", "A coupling's neighbours are the number of such pairs that an atom of its first site has, on average.", "With the same couplings, quantum spins S would have mean-field and Curie–Weiss temperatures (S + 1)/S times as large as these classical ones.", "With a U the couplings and magnons may still be too strong. Classical spins order too low, which can hide that in the temperature.", "The values leave out spin–orbit coupling.", "The remaining notes are on the crystal's structure and ground state.", "r²SCAN+U+rVV10 can choose the wrong magnetic order, or give one to a crystal that really has none."], "caution": "The crystal's structure or ground state is in some doubt; see the notes after the results.", "values": {"neel_temperature_K": 7.3, "mean_field_temperature_K": 10.0, "curie_weiss_temperature_K": 3.1, "model_keeps_the_order": true, "magnon_bandwidth_meV": 4.2, "fastest_magnon_speed_km_per_s": 1.1, "slowest_magnon_speed_km_per_s": 0.65, "mean_spins_with_what_they_induce_μB": {"Mo": 2.0}, "chief_couplings": [{"pair": "Mo–Mo", "distance_Å": 6.44, "neighbours": 2, "spins": "parallel", "J_meV": 0.67}, {"pair": "Mo–Mo", "distance_Å": 6.44, "neighbours": 2, "spins": "parallel", "J_meV": 0.14}, {"pair": "Mo–Mo", "distance_Å": 6.51, "neighbours": 4, "spins": "opposed", "J_meV": -0.08}, {"pair": "Mo–Mo", "distance_Å": 6.96, "neighbours": 2, "spins": "opposed", "J_meV": -0.07}, {"pair": "Mo–Mo", "distance_Å": 7.1, "neighbours": 2, "spins": "opposed", "J_meV": -0.21}, {"pair": "Mo–Mo", "distance_Å": 8.29, "neighbours": 2, "spins": "parallel", "J_meV": 0.03}]}, "structure": {"cell": {"a": 9.847, "b": 8.295, "c": 10.033, "beta": 88.84}, "sites": [["Pb", "4e", 0, 0.0242, 0.25], ["Mo", "4c", 0.25, 0.25, 0], ["Cl", "8f", 0.0351, 0.3276, 0.0877], ["Cl", "8f", 0.1719, 0.2824, 0.7787], ["Cl", "8f", 0.1767, 0.0301, 0.5016]], "relaxed_in": "r²SCAN+U+rVV10 (U = 2.7 eV on Mo)", "starting_structure": "a calculated one from the Alexandria database"}, "ground_state": {"method": "r²SCAN+U+rVV10", "program": "dft", "energy_above_hull_meV_per_atom": 1, "magnetic_order": "antiferromagnetic"}, "notes_on_the_results": {"notes": ["They are fitted to E = −Σ J e·e over pairs of unit vectors, so a positive J favours parallel spins. There are 6 couplings, out to 8.3 Å, which take in those of longer bonds. The fit misses the energies by 0.01 meV per spin, where those energies span 2.2 meV per spin.", "All of one atom's couplings add up to: Mo +2.58 meV. In such a sum each counts as positive where it favours this order. In the model, parallel spins lie 0.89 meV per spin above this order, with the structure held.", "In the model this order is stable against every small turn, so no spiral, canting or other order lies lower.", "The remaining notes are on the crystal's structure and ground state.", "The crystal's relaxation moved far from the starting structure.", "The gap in r²SCAN+U+rVV10 may be too narrow, but a U on Mo or W can also open a gap in a crystal that is really a metal."]}, "run_times": {"this_property": ["r²SCAN+U+rVV10 single point, 14 runs (spin-polarised): from 13 s (16 atoms, 30 k-points) to 48 s (32 atoms, 16 k-points) on 16 vCPUs (Intel Xeon), summing to 5.9 min.", "UppASD, classical Heisenberg Monte Carlo temperature scan with the model's ground state and spin waves (2 spins and 14 couplings per cell, supercells of some thousands of spins): 23 s on 16 vCPUs (AMD EPYC).", "Together these used 1.7 vCPU-hours."]}}